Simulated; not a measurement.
{"formula": "C20H12FeN8Pt", "space_group": "P-1", "property": "band gap under pressure", "method": {"name": "r²SCAN+rVV10, from cells of slightly less and more volume with the shape and atoms relaxed, at 0 K", "program": "dft", "known_error": "In our tests of r²SCAN on nine mostly stiff crystals without moments, the gap's dE/d ln V was on average 1.0 eV from the measured one and its dE/dP 7 meV per GPa, though a soft crystal's error per GPa can be many times that."}, "notes": ["Its molecules, chains or layers are only weakly bound to one another, so the modulus, and any slope per GPa, is rough.", "The slopes leave out spin–orbit coupling, which can change them.", "The remaining notes are on the crystal's structure and ground state.", "The gap in r²SCAN+rVV10 is typically 20 to 30% too narrow, by our tests."], "caution": "Some of these results are doubtful; see the notes after them.", "values": {"gap_slope_with_pressure_meV_per_GPa": null, "gap_slope_with_log_volume_eV": null, "least_direct_gap_slope_with_log_volume_eV": null, "hydrostatic_bulk_modulus_GPa": 18.2}, "structure": {"cell": {"a": 7.058, "b": 7.068, "c": 9.916, "alpha": 72.4, "beta": 74.95, "gamma": 89.86}, "sites": [["Fe", "1a", 0, 0, 0], ["Pt", "1e", 0.5, 0.5, 0], ["C", "2i", 0.0571, 0.2393, 0.4907], ["C", "2i", 0.0802, 0.6138, 0.7109], ["C", "2i", 0.0805, 0.3221, 0.3391], ["C", "2i", 0.1308, 0.7806, 0.4091], ["C", "2i", 0.1407, 0.8612, 0.2589], ["C", "2i", 0.213, 0.1738, 0.5536], ["C", "2i", 0.2677, 0.6332, 0.6109], ["C", "2i", 0.295, 0.7168, 0.4618], ["C", "2i", 0.3057, 0.6997, 0.9762], ["C", "2i", 0.3188, 0.3063, 0.9777], ["N", "2i", 0.0161, 0.0916, 0.7896], ["N", "2i", 0.188, 0.8145, 0.9733], ["N", "2i", 0.1968, 0.1073, 0.6946], ["N", "2i", 0.2033, 0.1929, 0.974], ["H", "2i", 0.0635, 0.5477, 0.8275], ["H", "2i", 0.2254, 0.3368, 0.2626], ["H", "2i", 0.2803, 0.8841, 0.176], ["H", "2i", 0.3602, 0.178, 0.4828], ["H", "2i", 0.3908, 0.5798, 0.6544], ["H", "2i", 0.439, 0.7348, 0.3838]], "relaxed_in": "r²SCAN+rVV10", "starting_structure": "a measured one from the Crystallography Open Database"}, "ground_state": {"method": "r²SCAN+rVV10", "program": "dft", "energy_above_hull_meV_per_atom": 250, "band_gap_eV": 1.65, "band_gap_with_spin_orbit_eV": 1.6, "magnetic_order": "none"}, "notes_on_the_results": {"notes": ["With 2% less and more volume (steps of 0.02 in ln V), and the shape and atoms relaxed, the pressure changes by +0.36 and −0.37 GPa, which is a bulk modulus of 18.2 GPa. Each 1% of volume changes a by 0.20%, b by 0.12% and c by 0.81%, and the angles too.", "The r²SCAN+rVV10 gap changes by +40 meV when squeezed and by −17 meV when stretched. Those make no single slope. The squeezed side alone gives a dE/d ln V of −2.00 eV and the stretched side −0.85, and neither counts as a result.", "The least direct gap changes by +39 meV when squeezed and by −17 meV when stretched. Those make no single slope. The squeezed side alone gives a dE/d ln V of −1.97 eV and the stretched side −0.85, and neither counts as a result."]}, "run_times": {"this_property": ["r²SCAN+rVV10 relaxation in a fixed cell, 11 runs (42 atoms, 120 k-points): from 22 s (1 step) to 94 s (7 steps) on 16 vCPUs (AMD EPYC), summing to 12 min.", "r²SCAN+rVV10 single point with band energies, 3 runs (42 atoms): from 14 s (30 k-points, bands at 52 k-points) to 20 s (24 k-points, bands at 53 k-points) on 16 vCPUs (AMD EPYC), summing to 53 s.", "Together these used 3.4 vCPU-hours."]}}